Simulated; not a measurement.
{"formula": "CaCO3", "space_group": "Pnma", "property": "the electronic and static permittivities, Born charges and optical vibrations at Γ", "method": {"name": "the dielectric response, starting from the crystal as relaxed in B3LYP", "program": "our DFT code", "run_in": "B3LYP", "as_run": ["Our DFT code calculated the response to a field and the vibrations at Γ by perturbation theory in B3LYP, for the relaxed crystal. The force constants come from a coarser k-mesh than usual, and are corrected by the change that r²SCAN shows between the two."], "by_quantity": ["birefringence: B3LYP, of the electrons alone, at long wavelengths; in size", "refractive index: B3LYP, of the electrons alone, at long wavelengths"], "in_general": "Perturbation theory gives the electronic permittivity and, except in most magnets, the Born charges. Where it can't take the ground state's functional, another stands in. Harmonic vibrations give the ions' part. Against measurements, r²SCAN's electronic permittivity was typically 5% off (HSE06's 2%), at worst 31% high or 66% low, and the top frequency 3%. Across 120 crystals, r²SCAN's static permittivity was typically 4% off below 20, and 21% above. Our DFT code gives the electrons' response and force constants. A repeat uses VASP. Our own scripts take slopes where runs give only forces or Berry phases, impose symmetry and sum rules, find the modes, and apply Gonze and Lee's formulas."}, "notes": ["Our DFT code calculated the response to a field and the vibrations at Γ by perturbation theory in B3LYP, for the relaxed crystal. The force constants come from a coarser k-mesh than usual, and are corrected by the change that r²SCAN shows between the two."], "caution": "Some of these results are doubtful; see the notes after them.", "structure": {"cell": {"a": 5.835, "b": 4.998, "c": 8.017}, "sites": [["Ca", "4c", 0.2406, 0.25, 0.0855], ["C", "4c", 0.0806, 0.25, 0.7383], ["O", "4c", 0.0888, 0.25, 0.5792], ["O", "8d", 0.0834, 0.0279, 0.8192]], "relaxed_in": "B3LYP", "starting_structure": "a measured one from the Crystallography Open Database"}, "values": {"electronic_permittivity": 2.62, "static_permittivity": null, "refractive_index": 1.62, "birefringence": 0.148, "lowest_optical_vibration_at_Γ_in_cm⁻¹": 30, "highest_vibration_at_Γ_without_the_longitudinal_shift_in_cm⁻¹": 1595, "highest_vibration_at_Γ_with_the_longitudinal_shift_in_cm⁻¹": 1606}, "notes_on_the_results": {"notes": ["Electronic permittivity ε∞, with the ions held: 2.31 along a, 2.78 along b and 2.78 along c, with a mean of 2.62. Well below the gap and above the vibrations, the mean gives a refractive index of 1.620, and the birefringence is 0.148.", "Born charges in e, as means over directions: Ca +2.46, C +2.07 (principal values +0.48, +2.83 and +2.91), O1 −1.49 (principal values −2.32, −1.23 and −0.93), O2 −1.52 (principal values −2.35, −1.29 and −0.93).", "The static permittivity is too unsure to count as a result. It rests on a polar vibration so soft, at 35 cm⁻¹, that a small error in the forces would change it by more than a fifth. As calculated, the static permittivity would be 7.56 along a, 26.6 along b and 8.94 along c, with a mean of 14.4. The polar vibrations' mean frequency, weighted by what each adds and taken over inverse squares, is only roughly 51 cm⁻¹.", "Optical vibrations at Γ, without the longitudinal shift, run from 30 to 1595 cm⁻¹, and number 57. The lowest one's kinetic energy is 93% O, and the highest one's 71% C and 28% O. With the field that a long polar wave brings, the highest frequency in any direction is 1606 cm⁻¹."], "on_the_method": {"caveats": ["The static permittivity is too unsure to count as a result. It rests on a polar vibration so soft, at 35 cm⁻¹, that a small error in the forces would change it by more than a fifth."]}}, "run_times": {"this_calculation": ["Our DFT code, B3LYP DFPT Γ-point phonons with their ground state (20 atoms, 18 k-points): 11 min on 16 vCPUs (AMD EPYC).", "Our DFT code, r²SCAN DFPT Γ-point phonons with their ground state, 2 runs (20 atoms): 49 s (18 k-points) and 2.8 min (54 k-points) on 16 vCPUs (AMD EPYC).", "Our DFT code, B3LYP single point (20 atoms, 12 k-points): 17 s on 16 vCPUs (AMD EPYC).", "Our DFT code, B3LYP DFPT permittivity and Born charges with their ground state (20 atoms, 12 k-points): 2.4 min on 16 vCPUs (AMD EPYC).", "Together these used 4.5 vCPU-hours."]}}